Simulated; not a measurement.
{"formula": "Pt4Si", "space_group": "P4/nmm", "property": "relaxed structure and formation energy", "method": {"name": "r²SCAN", "program": "our DFT code", "known_error": "On alloys and other crystals with few anions or none in our tests, it missed measured formation enthalpies by 0.05 eV per atom and volumes by 1.5% on average. Its competing phases and elements may have used one too. Put on one zero, their energies agreed within 0.13 meV per atom in nine of ten, but about one magnetic run in fifty ended in another state."}, "notes": ["A learned potential took the relaxation's first steps, and DFT finished it. No distortion of lower symmetry was looked for, except any that an order of spins or orbitals brings, so the crystal may be unstable against one.", "The values with spin–orbit coupling rest on a further run, with no atom moved. All the others leave it out. In our tests on six compounds, our DFT code and VASP differed by 0.01 eV per atom on average in the coupling's effect on the formation energy.", "The hull is built from a list of measured and predicted phases of these elements, in the same method. Most of those were relaxed by a learned potential and then loosely by DFT, which in a few left the potential's cell as it was.", "In our tests the cohesive energies of 22 transition metals missed by 0.4 eV per atom on average, and a compound carries its elements' errors in proportion.", "The states at the Fermi level are averaged over about 0.1 eV.", "A label such as Pt1 counts that element's sites, in the structure's order.", "The formation energy is relative to fcc Pt and diamond Si.", "Our list of phases has no other structure of this formula, so none was compared."], "structure": {"origin_choice": 2, "cell": {"a": 3.949, "c": 9.865}, "sites": [["Pt", "2a", 0.75, 0.25, 0], ["Pt", "2c", 0.25, 0.25, 0.4996], ["Pt", "4f", 0.75, 0.25, 0.2901], ["Si", "2c", 0.25, 0.25, 0.1497]], "relaxed_in": "r²SCAN", "before_relaxation": {"source": "a calculated one, made by putting other elements into a structure from the Materials Project or the Crystallography Open Database and relaxing it with the learned potential PET-OMat", "space_group": "P4/nmm", "origin_choice": 2, "cell": {"a": 3.981, "c": 9.915}, "sites": [["Pt", "2a", 0.75, 0.25, 0], ["Pt", "2c", 0.25, 0.25, 0.4998], ["Pt", "4f", 0.75, 0.25, 0.292], ["Si", "2c", 0.25, 0.25, 0.1503]]}}, "values": {"formation_energy_eV_per_atom": -0.479, "energy_above_hull_meV_per_atom": 4, "cohesive_energy_eV_per_atom": 5.96, "band_gap_eV": 0.0, "states_at_fermi_level_per_eV_per_atom": 0.45, "unenhanced_sommerfeld_coefficient_mJ_per_K2_per_mol_of_atoms": 1.06, "density_g_per_cm3": 17.45, "volume_Å3_per_atom": 15.38, "magnetic_order": "none", "formation_energy_with_spin_orbit_eV_per_atom": -0.453, "band_gap_with_spin_orbit_eV": 0.0, "states_at_fermi_level_with_spin_orbit_per_eV_per_atom": 0.43, "dimensions_of_bonding": 3, "is_polar": false, "nearest_neighbours_Å": {"Pt–Si": 2.41, "Pt–Pt": 2.79}, "neighbours": {"Pt1": "4 Si at 2.47 Å and 6 Pt (4 at 2.79 and 2 at 2.86 Å)", "Pt2": "12 Pt (4 at 2.79 and 8 at 2.86 Å) [cuboctahedron]", "Pt3": "2 Si at 2.41 Å (110° apart) and 9 Pt (4 at 2.79 and 5 at 2.86 Å)", "Si": "8 Pt (4 at 2.41 and 4 at 2.47 Å) [cube]"}, "shortest_distances_of_other_pairs_Å": {"Si–Si": 3.95}, "lowest_mixture_of_other_formulas": [{"formula": "Pt5Si2", "space_group": "I4/m", "share_of_atoms": 0.7, "formation_energy_eV_per_atom": -0.69, "structure_is_from": "our own calculations"}, {"formula": "Pt", "share_of_atoms": 0.3}], "energy_above_that_mixture_meV_per_atom": 4}, "notes_on_the_results": {"notes": ["No lower state came from starting with parallel spins."]}, "run_times": {"relaxation_and_ground_state": ["Our DFT code, r²SCAN single point, 5 runs (10 atoms): from 8 s (200 k-points, light settings) to 18 s (588 k-points) on 4 vCPUs (AMD EPYC), summing to 69 s.", "Our DFT code, r²SCAN relaxation (10 atoms, 256 k-points, 5 steps): 19 s on 4 vCPUs (AMD EPYC).", "Our DFT code, r²SCAN single point with band energies (10 atoms, 294 k-points, bands at 156 k-points): 9 s on 16 vCPUs (AMD EPYC).", "Our DFT code, r²SCAN single point with density of states (10 atoms, 128 k-points, 1,024-point k-mesh for the density of states): 13 s on 4 vCPUs (AMD EPYC).", "Our DFT code, r²SCAN+SOC single point with density of states (10 atoms, 128 k-points, 1,024-point k-mesh for the density of states): 20 s on 16 vCPUs (AMD EPYC).", "Together these used 14 vCPU-minutes."]}}